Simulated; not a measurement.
{"subject": "InAs with Be on 3.12% of the In sites (5.6×10²⁰ cm⁻³)", "series": ["Dopants on 3.12% of the In sites of InAs (5.6×10²⁰ cm⁻³)", "Be on In in InAs"], "host": {"name": "InAs", "space_group": "F-43m", "conventional_vectors_ang": {"a": [6.082, 0.0, 0.0], "b": [0.0, 6.082, 0.0], "c": [0.0, 0.0, 6.082]}, "about": "Its lattice was relaxed beforehand in our DFT code, with r²SCAN+rVV10.", "conduction_edge_at": "Γ", "valence_edge_at": "Γ"}, "cell": {"about": "One neutral dopant in a periodic cell with the undoped lattice, so the dopants form an ordered array, all of them substitutional, with no pairs, clusters or compensating defects. It doesn't show whether so much can be dissolved, or how much of it would be active in a real sample. In particular, one neutral dopant can't form a negative DX centre by taking another's electron.", "formula": "In31As32Be", "nearest_dopants_apart_ang": 12.2, "vectors_ang": [[12.165, 0.0, 0.0], [0.0, 12.165, 0.0], [0.0, 0.0, 12.165]]}, "structure": {"method": "r²SCAN in VASP 6.6.1 (our patched build), on a k-mesh of 3×3×3, through Γ, with our own optimiser. PBEsol first relaxed 6 starts with no symmetry in a cell of 64 atoms: the dopant on its site, with its neighbours moved out or in, with a bond broken in either of two ways, and shaken. r²SCAN then relaxed the lowest few there, each with the symmetry that it nearly had, and the best once more with no symmetry and a bond stretched. A form with less symmetry is taken only if it's lower by about 0.03 eV. In r²SCAN, a dopant whose valence differs from the replaced atom's began with a moment, and unless one is given lost it, or was lower without it. A hybrid's own relaxation, which wasn't run, might trap a carrier that this leaves free.", "site": "In site, beside 4 As", "point_group": "-43m", "keeps_the_site's_symmetry": true, "dopant's_move_ang": 0.0, "bonds_ang": ["As 2.333", "As 2.333", "As 2.333", "As 2.333"], "the_replaced_atom's_bonds_ang": ["As 2.634", "As 2.634", "As 2.634", "As 2.634"], "atoms_near_the_dopant_ang": ["Be 0.000 0.000 0.000", "As 1.347 1.347 1.347", "As 1.347 -1.347 -1.347", "As -1.347 1.347 -1.347", "As -1.347 -1.347 1.347"]}, "lattice_strain": {"method": "r²SCAN in VASP 6.6.1 (our patched build): the doped cell's stress, less the undoped cell's and corrected for the plane waves' cutoff and the forces left on its atoms, over the host's stiffness. This is the strain that would free the cell, to first order, averaged over the dopant's orientations. It includes the free carriers' own effect. The bands below are at the undoped lattice, and the gap's further change is the undoped host's under this strain, in r²SCAN.", "known_error": "Against measured lattices, for 17 dopants in Si, Ge, diamond, GaAs, GaSb and two oxides, the median error in the strain over the dopants' density was 0.25 Å³, or 9%, with every sign right, which passed our check. In those oxides, Nb's in SrTiO₃ was 1% too large, and Sn's in In₂O₃ 37% too small. It has no layered host.", "mean_linear_strain_percent": -0.496, "linear_strain_over_the_dopants'_density_ang3": -8.93, "gap's_further_change_eV": 0.082}, "bands": {"method": "Each method is a self-consistent run in VASP 6.6.1 (our patched build) on the structure above, with a Gaussian smearing of 0.08 eV and no spin–orbit coupling. Our own script unfolds its orbitals by projecting them on the host's Bloch states. A doped cell's band edge is where most of the weight of the host's edge state has gone, so the dopant's own states may lie in the gap beyond it. Where the dopant splits degenerate states, an edge or valley is the mean of those that fold onto one k-point of the cell. Changes are from the same cell with no dopant, and an edge's own shift is against the mean potential at the cores of the host's atoms beyond the dopant's neighbours. A share on an atom is that of the weight within all the atoms' spheres. Carriers count as free where over half of their orbital (or 35%, if that gives a whole number of them) lies on the host's few states nearest the edge, or nearly all on its nearest dozen, and the edge itself holds some. Two filled orbitals that share one such state evenly count as one. The plane waves reach 330 eV, with the PAW files As_GW, Be_GW and In_d_GW. The undoped host's Fermi surface for that many carriers comes from fine k-meshes of its primitive cell, in the same method, at 0 K, and gives the rigid bands' values. The unfolded band's shift and slope at 4 pairs of k-points then give the values with the dopant, and those with the same carriers in a uniform background in its place. Those points lie away from the array's Bragg planes, on HSE06's surface for the nearest of 0.5, 1, 2 or 3 carriers in the cell. An ordered array also slows an orbital just by mixing in the host's states that it folds nearby, as a random alloy wouldn't. So the slope is divided by that which the same mixture of up to 14 of the nearest would have in the rigid bands. The Fermi level and the edges keep the array's repulsion between those states, except among nearly level ones, whose mean is taken. The optical mass is ne²/ε₀ωp², with ωp unscreened, so a measured plasma edge lies lower by about √ε∞. It has no enhancement by phonons. None of these functionals has the carriers' dynamical screening, which narrows a real doped crystal's gap, and only the hybrid has part of their exchange. The absorption edge is the lowest vertical transition that the carriers don't block, whether or not it's allowed, with no excitons or band tails. The band that holds no carriers is taken to shift as its edge does. The array folds host states near the valence edge onto each other, and the dopant's self-consistent potential mixes them. The scattering potential is the root-mean-square matrix element between those that first become nearly level, about 0.24 eV from the edge and 0.52 Å⁻¹ apart, times the cell's volume. Where a second band is nearly level at the same wavevector, the mean includes the element with it too, which may be zero by symmetry. In the Born approximation the rate of scattering between them goes as its square. It isn't a mobility, and says nothing of scattering between other states. It's left out where the dopant mixes them strongly with further levels.", "known_error": "The masses missed our check against measured plasma energies: for 10 pairs of host and dopant, HSE06's median error was 32%, and the meta-GGAs' 19 to 34%. In HSE06, Mo in In₂O₃ got no mass, and counts as a miss. P in Ge was within 1%, Sn in In₂O₃ about 10% too light, C in GaAs 45% too heavy, and Nb in SrTiO₃ 65% too light. Two labs' masses for Al in ZnO themselves differ by a factor of 1.8. The rise of the absorption edge, or of the Fermi level over the valence edge, missed our check: for 10 donors in oxides and GaN, HSE06's was always above the measured one, by a median of 0.24 eV, or 82%, and the meta-GGAs' by 0.23 to 0.29 eV. It had the right order in 39 of the 41 pairs of one lab's samples that differ by over 0.05 eV. The gap's narrowing by carriers missed our check: for Si in β-Ga₂O₃ and Zn in GaAs, HSE06 gave only about 12% of that inferred from measurements, and the meta-GGAs about 5%. In our tests on F in ZnO and Al in Si, a cutoff of 620 eV with finer grids moved the meta-GGAs' change of gap, Fermi level and mass by at most 1%. For Al in 54 atoms of Si, a finer k-mesh moved HSE06's by 3%, 1% and under 1%. The array's shape matters. For 147 dopants in two shapes of cell, scaled to one concentration, r²SCAN's change of gap differed by a median of 0.012 eV (28% of it), and for one in ten by over 0.04 eV, or more than its own size. Between two shapes of cell, for 120 donors and acceptors in r²SCAN, the dopant's effect on the Fermi level differed by a median of 0.006 eV (2% of its depth), and for one in ten by over 0.04 eV (9%). Its effect on the mass differed by under 4% of the mass for nine in ten. ", "HSE06, a screened hybrid": {"k_mesh": "2×2×2, shifted off Γ", "spin": "It was run without spin.", "outcome": "Each dopant gives 1 free hole to the host's valence band, or 5.6×10²⁰ cm⁻³.", "undoped_gap_eV": 0.381, "gap_change_eV": 0.015, "conduction_edge": {"shift_eV": 0.064, "weight_kept_percent": 100, "on_the_dopant_percent": 1.1}, "valence_edge": {"shift_eV": 0.049, "weight_kept_percent": 98, "on_the_dopant_percent": 0.3}, "free_holes": {"with_the_dopant": {"fermi_level_below_the_valence_edge_eV": 0.186, "fermi_level_below_the_conduction_edge_eV": 0.582, "absorption_edge's_rise_eV": 0.375, "optical_mass_in_electron_masses": 0.45, "unscreened_plasma_energy_eV": 1.3}, "undoped_in_a_uniform_background": {"gap_change_eV": -0.008, "fermi_level_below_the_valence_edge_eV": 0.193, "absorption_edge's_rise_eV": 0.359, "optical_mass_in_electron_masses": 0.44, "unscreened_plasma_energy_eV": 1.32}, "undoped_with_rigid_bands": {"fermi_level_below_the_valence_edge_eV": 0.19, "absorption_edge's_rise_eV": 0.364, "optical_mass_in_electron_masses": 0.442, "unscreened_plasma_energy_eV": 1.32, "states_at_the_fermi_level_per_eV_cm3": 4.5e+21}}, "band_at_the_fermi_surface": {"slope_over_the_undoped_band's": 0.98, "at_each_pair_of_k_points": [0.99, 0.98, 0.98, 0.98], "with_only_the_seven_nearest_put_down_to_the_array": 0.98, "with_the_array's_own_slowing": 0.97, "weight_kept_percent": 98, "on_the_dopant_percent": 0.4, "on_the_replaced_atom_when_undoped_percent": 0.8}, "scattering_potential_for_holes_eV_ang3": 39.0}, "r²SCAN, a meta-GGA": {"k_mesh": "6×6×6, shifted off Γ", "spin": "It was run without spin.", "outcome": "Each dopant gives 1 free hole to the host's valence band, or 5.6×10²⁰ cm⁻³.", "gap_change_eV": 0.039, "conduction_edge": {"shift_eV": 0.067, "weight_kept_percent": 100, "on_the_dopant_percent": 1.1}, "valence_edge": {"shift_eV": 0.028, "weight_kept_percent": 98, "on_the_dopant_percent": 0.3}, "free_holes": {"with_the_dopant": {"fermi_level_below_the_valence_edge_eV": 0.174, "fermi_level_below_the_conduction_edge_eV": 0.341, "absorption_edge's_rise_eV": 0.385, "optical_mass_in_electron_masses": 0.477, "unscreened_plasma_energy_eV": 1.27}, "undoped_in_a_uniform_background": {"gap_change_eV": 0.01, "fermi_level_below_the_valence_edge_eV": 0.181, "absorption_edge's_rise_eV": 0.364, "optical_mass_in_electron_masses": 0.466, "unscreened_plasma_energy_eV": 1.28}, "undoped_with_rigid_bands": {"fermi_level_below_the_valence_edge_eV": 0.182, "absorption_edge's_rise_eV": 0.354, "optical_mass_in_electron_masses": 0.463, "unscreened_plasma_energy_eV": 1.29, "states_at_the_fermi_level_per_eV_cm3": 4.7e+21}, "rigid_bands'_change_with_spin_orbit_coupling": {"fermi_level's_depth_eV": 0.095, "optical_mass_percent": 25}}, "band_at_the_fermi_surface": {"slope_over_the_undoped_band's": 0.97, "at_each_pair_of_k_points": [0.97, 0.97, 0.97, 0.97], "with_only_the_seven_nearest_put_down_to_the_array": 0.97, "with_the_array's_own_slowing": 0.97, "weight_kept_percent": 98, "on_the_dopant_percent": 0.4, "on_the_replaced_atom_when_undoped_percent": 0.8}, "scattering_potential_for_holes_eV_ang3": 37.0}, "TASK, a meta-GGA made for band gaps": {"k_mesh": "6×6×6, shifted off Γ", "spin": "It was run without spin.", "outcome": "Each dopant gives 1 free hole to the host's valence band, or 5.6×10²⁰ cm⁻³.", "gap_change_eV": 0.034, "conduction_edge": {"shift_eV": 0.067, "weight_kept_percent": 100, "on_the_dopant_percent": 1.1}, "valence_edge": {"shift_eV": 0.033, "weight_kept_percent": 98, "on_the_dopant_percent": 0.3}, "free_holes": {"with_the_dopant": {"fermi_level_below_the_valence_edge_eV": 0.18, "fermi_level_below_the_conduction_edge_eV": 0.868, "absorption_edge's_rise_eV": 0.377, "optical_mass_in_electron_masses": 0.464, "unscreened_plasma_energy_eV": 1.28}, "undoped_in_a_uniform_background": {"gap_change_eV": 0.012, "fermi_level_below_the_valence_edge_eV": 0.187, "absorption_edge's_rise_eV": 0.362, "optical_mass_in_electron_masses": 0.454, "unscreened_plasma_energy_eV": 1.3}, "undoped_with_rigid_bands": {"fermi_level_below_the_valence_edge_eV": 0.188, "absorption_edge's_rise_eV": 0.351, "optical_mass_in_electron_masses": 0.451, "unscreened_plasma_energy_eV": 1.3, "states_at_the_fermi_level_per_eV_cm3": 4.5e+21}}, "band_at_the_fermi_surface": {"slope_over_the_undoped_band's": 0.97, "at_each_pair_of_k_points": [0.97, 0.97, 0.97, 0.97], "with_only_the_seven_nearest_put_down_to_the_array": 0.97, "with_the_array's_own_slowing": 0.97, "weight_kept_percent": 98, "on_the_dopant_percent": 0.3, "on_the_replaced_atom_when_undoped_percent": 0.8}, "scattering_potential_for_holes_eV_ang3": 38.0}, "LAK, a meta-GGA made for gaps and bonding": {"k_mesh": "6×6×6, shifted off Γ", "spin": "It was run without spin.", "outcome": "Each dopant gives 1 free hole to the host's valence band, or 5.6×10²⁰ cm⁻³.", "gap_change_eV": 0.016, "conduction_edge": {"shift_eV": 0.054, "weight_kept_percent": 100, "on_the_dopant_percent": 1.1}, "valence_edge": {"shift_eV": 0.038, "weight_kept_percent": 98, "on_the_dopant_percent": 0.3}, "free_holes": {"with_the_dopant": {"fermi_level_below_the_valence_edge_eV": 0.169, "fermi_level_below_the_conduction_edge_eV": 0.773, "absorption_edge's_rise_eV": 0.34, "optical_mass_in_electron_masses": 0.494, "unscreened_plasma_energy_eV": 1.25}, "undoped_in_a_uniform_background": {"gap_change_eV": 0.005, "fermi_level_below_the_valence_edge_eV": 0.175, "absorption_edge's_rise_eV": 0.335, "optical_mass_in_electron_masses": 0.483, "unscreened_plasma_energy_eV": 1.26}, "undoped_with_rigid_bands": {"fermi_level_below_the_valence_edge_eV": 0.176, "absorption_edge's_rise_eV": 0.331, "optical_mass_in_electron_masses": 0.481, "unscreened_plasma_energy_eV": 1.26, "states_at_the_fermi_level_per_eV_cm3": 4.9e+21}}, "band_at_the_fermi_surface": {"slope_over_the_undoped_band's": 0.97, "at_each_pair_of_k_points": [0.98, 0.97, 0.97, 0.97], "with_only_the_seven_nearest_put_down_to_the_array": 0.97, "with_the_array's_own_slowing": 0.97, "weight_kept_percent": 98, "on_the_dopant_percent": 0.4, "on_the_replaced_atom_when_undoped_percent": 0.8}, "scattering_potential_for_holes_eV_ang3": 37.0}}, "run_times": ["PBEsol relaxation of a doped cell in VASP, 6 runs (64 atoms): 283 to 627 s each on 8 vCPUs (AMD EPYC, Intel Xeon).", "r²SCAN relaxation of a doped cell in VASP, 2 runs (64 atoms): 1,006 to 4,529 s each on 32 vCPUs (AMD EPYC).", "r²SCAN bands of the doped cell in VASP (64 atoms): 1,219 s on 32 vCPUs (AMD EPYC).", "r²SCAN stress of the doped cell in VASP (64 atoms): 1,450 s on 32 vCPUs (AMD EPYC).", "r²SCAN stress of the undoped cell in VASP (64 atoms): 1,193 s on 32 vCPUs (AMD EPYC).", "r²SCAN bands of the undoped cell in VASP (64 atoms): 1,081 s on 32 vCPUs (AMD EPYC).", "r²SCAN bands of the undoped cell with carriers in a uniform background in VASP (64 atoms): 1,328 s on 32 vCPUs (AMD EPYC).", "TASK bands of the doped cell in VASP (64 atoms): 948 s on 32 vCPUs (AMD EPYC).", "TASK bands of the undoped cell in VASP (64 atoms): 1,298 s on 32 vCPUs (AMD EPYC).", "TASK bands of the undoped cell with carriers in a uniform background in VASP (64 atoms): 1,175 s on 32 vCPUs (AMD EPYC).", "LAK bands of the doped cell in VASP (64 atoms): 1,215 s on 32 vCPUs (AMD EPYC).", "LAK bands of the undoped cell in VASP (64 atoms): 1,475 s on 32 vCPUs (AMD EPYC).", "LAK bands of the undoped cell with carriers in a uniform background in VASP (64 atoms): 1,280 s on 32 vCPUs (AMD EPYC).", "HSE06 bands of the doped cell in VASP (64 atoms): 9,128 s on 32 vCPUs (AMD EPYC).", "HSE06 bands of the undoped cell in VASP (64 atoms): 7,566 s on 32 vCPUs (AMD EPYC).", "HSE06 bands of the undoped cell with carriers in a uniform background in VASP (64 atoms): 8,562 s on 32 vCPUs (AMD EPYC)."]}